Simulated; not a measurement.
{"formula": "La2AgS4", "space_group": "P2_1/c", "property": "lattice thermal conductivity", "of": {"temperature_K": 300}, "method": {"name": "the phonons' Boltzmann equation with three-phonon, four-phonon and isotope scattering, and wave-like tunnelling between branches, on forces from r²SCAN", "program": "The DFT code, phono3py 4.13 and FourPhonon 1.3, with our own scripts for the force constants", "known_error": "In our test of r²SCAN near 300 K on 7 crystals with such strongly damped phonons, it was typically a factor of 1.4 from the measured value, and mostly too low."}, "notes": ["The crystal is taken as perfectly ordered, and any mixing of its elements on one kind of site, as in a solid solution, would usually lower the conductivity, and greatly if their masses differ widely.", "The conductivity is a mean over directions, for the perfect lattice as it is at 0 K, whether or not that survives to this temperature.", "The force constants were fitted to the forces in 70 randomly displaced supercells, with Born charges found by perturbation theory with r²SCAN.", "The strongest bonds set the cubic forces' share, which says little of a loosely held atom.", "The carriers' medians are weighted by the heat that each mode carries, and that of the free path needn't be the product of the other two. These medians follow whichever modes still carry the heat, so more scattering can raise them.", "Branches are counted from the lowest at each wavevector.", "The phonons' mesh has 175 wavevectors, and a listed mode's share of the heat is that of all its equivalent wavevectors together. The modes nearest Γ also stand for the longer waves that the mesh misses, so their shares, and those of the lowest frequencies, depend on the mesh. The four-phonon rates are sampled at random, so the lifetime and share of a mode that is scattered mostly that way can be far off.", "Tunnelling between branches is in the conductivity, and is left out of the shares of the heat and of the medians.", "An element's sites are numbered in the order in which the structure lists them.", "Wavevectors q are in the reciprocal axes of the conventional cell.", "The remaining notes are on the crystal's structure and ground state.", "r²SCAN puts Cu's and Ag's filled d levels too high, so such a compound's gap is typically 0.6 to 1.1 eV too narrow, and can close."], "caution": "Some of these results are doubtful; see the notes after them.", "values": {"conductivity_W_per_m_K": 0.63, "conductivity_by_axis_W_per_m_K": {"a": 0.61, "b": 0.61, "c": 0.66}, "isotopically_pure_conductivity_W_per_m_K": 0.63, "conductivity_in_100_nm_grains_W_per_m_K": 0.58, "conductivity_by_axis_within_one_100_nm_grain_W_per_m_K": {"a": 0.57, "b": 0.57, "c": 0.62}, "frequency_below_which_heat_is_carried_in_100_nm_grains_cm-1": {"50%": 50, "90%": 147}, "percent_of_heat_by_the_lowest_three_branches_in_100_nm_grains": 43, "lattice_thermal_diffusivity_mm2_per_s": 0.38, "isochoric_heat_capacity_MJ_per_m3_K": 1.66, "heat_carriers": {"median_free_path_nm": 4.0, "median_speed_km_per_s": 1.3, "median_lifetime_ps": 3.5, "percent_of_heat_capacity_that_carries_half_the_heat": 1.0}, "frequency_below_which_heat_is_carried_cm-1": {"50%": 39, "90%": 143}, "percent_of_heat_by_frequency_cm-1": {"0 to 25": 32, "25 to 50": 23, "50 to 75": 14, "75 to 100": 9, "100 to 125": 7, "125 to 150": 6, "150 to 175": 1, "175 to 200": 2, "200 to 225": 2, "over 225": 4}, "percent_of_heat_by_branch": {"1": 17, "2": 24, "3": 8, "4": 1, "5": 1, "6": 1, "7 to 84": 48}, "modes_that_carry_the_most_heat": [{"branch": 2, "at": "q = (0, 1/7, 0)", "equivalent_wavevectors": 2, "frequency_cm-1": 16, "speed_km_per_s": 2.4, "lifetime_ps": 24, "percent_of_heat": 4.2}, {"branch": 1, "at": "q = (1/5, 1/7, 0)", "equivalent_wavevectors": 4, "frequency_cm-1": 21, "speed_km_per_s": 1.9, "lifetime_ps": 17, "percent_of_heat": 3.9}, {"branch": 2, "at": "q = (0, 1/7, 1/5)", "equivalent_wavevectors": 4, "frequency_cm-1": 21, "speed_km_per_s": 2.2, "lifetime_ps": 13, "percent_of_heat": 3.6}, {"branch": 2, "at": "q = (0, 0, 1/5)", "equivalent_wavevectors": 2, "frequency_cm-1": 15, "speed_km_per_s": 2.4, "lifetime_ps": 20, "percent_of_heat": 3.6}, {"branch": 3, "at": "q = (0, 0, 1/5)", "equivalent_wavevectors": 2, "frequency_cm-1": 26, "speed_km_per_s": 3.9, "lifetime_ps": 7.4, "percent_of_heat": 3.4}, {"branch": 2, "at": "q = (1/5, 0, 0)", "equivalent_wavevectors": 2, "frequency_cm-1": 20, "speed_km_per_s": 2.2, "lifetime_ps": 14, "percent_of_heat": 2.9}, {"branch": 2, "at": "q = (1/5, 1/7, 0)", "equivalent_wavevectors": 4, "frequency_cm-1": 24, "speed_km_per_s": 1.9, "lifetime_ps": 9.1, "percent_of_heat": 2.3}, {"branch": 1, "at": "q = (0, 1/7, 1/5)", "equivalent_wavevectors": 4, "frequency_cm-1": 20, "speed_km_per_s": 1.9, "lifetime_ps": 8.7, "percent_of_heat": 1.9}], "heat_capacity_weighted_anharmonic_linewidth_percent_of_frequency": 5.0, "that_linewidth_without_four_phonon_scattering_percent": 3.3, "cubic_forces_at_classical_thermal_displacements_percent_of_harmonic": 20, "four_phonon_percent_of_heat_carrying_phonons_scattering": 21, "tunnelling_percent_of_conductivity": 41}, "structure": {"cell": {"a": 8.05, "b": 7.553, "c": 10.99, "beta": 103.01}, "sites": [["Ag", "4e", 0.168, 0.1073, 0.4775], ["La", "4e", 0.0597, 0.637, 0.3394], ["La", "4e", 0.4483, 0.6976, 0.1506], ["S", "4e", 0.075, 0.6988, 0.6001], ["S", "4e", 0.2438, 0.1131, 0.7128], ["S", "4e", 0.3332, 0.6021, 0.8823], ["S", "4e", 0.3935, 0.0427, 0.0314]], "relaxed_in": "r²SCAN", "starting_structure": "a guess, made by putting other elements into another crystal's structure, and relaxing or resizing it with learned potentials"}, "ground_state": {"method": "r²SCAN", "program": "dft", "energy_above_hull_meV_per_atom": 28, "magnetic_order": "none"}, "notes_on_the_results": {"notes": ["The conductivity would be 21% higher without four-phonon scattering, and unchanged in the relaxation-time approximation.", "Our own correction for the longest sound waves, which phono3py's mesh samples poorly, gives 9% of the conductivity.", "The grains' walls are taken to scatter every phonon. The conductivity in grains includes 0.26 W/(m K) of tunnelling, which was calculated again with the walls' scattering added to the modes' widths. The values by axis within one grain include tunnelling.", "Tunnelling isn't calculated again for the mean values without four-phonon scattering and with one isotope of each element, but is held at 0.26 W/(m K).", "By the fitted force constants, the lowest optical mode at Γ is 32 cm⁻¹, with 57% of its kinetic energy on Ag, 28% on La (19% on La2) and 15% on S; and the lowest mode of the waves that double the cell, at q = (0, 0, 1/2), is 25 cm⁻¹, with 46% of its kinetic energy on Ag, 37% on La (20% on La2 and 17% on La1) and 17% on S. Under 40 cm⁻¹ the fit can be off by tens of cm⁻¹, and can hide a weak instability. A mode can be low because its atoms are heavy, so these shares needn't show which atom is held most loosely.", "At 300 K its phonons are strongly damped. Heat then also shifts their frequencies, which is left out, and can change the value by a third or more.", "A separate calculation of its harmonic spectrum, by frozen waves, found no imaginary mode at its own wavevectors."]}, "run_times": {"this_property": ["Drawing of randomly displaced supercells: 2 s on 4 vCPUs (Intel Xeon).", "r²SCAN single point, 74 runs: from 9 s (84 atoms, 4 k-points) to 3.7 min (140 atoms, 2×2×2 k-mesh) on 16 vCPUs, summing to 58 min.", "r²SCAN DFPT permittivity and Born charges with their ground state (28 atoms, 24 k-points, further k-points of its own for the field's response): 34 s on 16 vCPUs (AMD EPYC).", "phono3py and FourPhonon, phonon Boltzmann transport with three-phonon scattering and randomly sampled four-phonon processes, after a fit of force constants to given forces (28 atoms, 175 three-phonon q-points): 8.0 min on 16 vCPUs (Intel Xeon).", "Together these used 18 vCPU-hours."]}}